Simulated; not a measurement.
{"formula": "Ca2ZnMoN4", "space_group": "Pmn2_1", "property": "orbital make-up of the electronic states", "method": {"name": "r²SCAN, with Löwdin's projections of the states", "program": "our DFT code", "known_error": "In our tests on 61 crystals, our DFT code and VASP agreed within 0.05 eV on a centre and 1 point on a share nine times in ten, but another choice of orbitals often changes a share by 10 to 60% of itself, and typically moves a centre by 0.1 eV, or by 0.3 for an early metal's d and 0.7 for a metal's p."}, "notes": ["Our DFT code projects the states on free atoms' orbitals, made orthogonal by Löwdin's method, and our own script averages over energy, so counts and shares are approximate.", "A shell's centre is the mean energy of the middle 80% of its filled states, over all its element's atoms, and its marks are the means around their 10% and 90% points. Its count includes its share of the bonds, so a formally empty shell has one too.", "What a shell has below the lowest energy that is counted, as in the 2s bands of N, O and F, is left out, so its count can be short.", "In our tests against measurement (in arXiv:1505.05245 and arXiv:2007.11150), r²SCAN put the d states of Zn and Cd 1.6 to 3.2 eV too high.", "Energies are from the valence-band top, and states are counted down to −12 eV, or −17 for Zn 3d. A shell may have gaps between its marks, so its centre is a mean and needn't be a level. Weight in a distant band can pull a mark far out, and the centre too.", "The shares of the highest filled and the lowest empty state are means over any states that are degenerate with them. Those within 0.3 eV can differ, since a flatter band nearby can outweigh that state.", "The rest of the states lies in shells that aren't named, such as most elements' outer s, or in no orbital, as between the atoms. At the lowest empty state it is so large that the named shells are a poor description. Most metals' empty p shells aren't projected on, so their neighbours' counts and shares take in part of that weight.", "The empty d shell of Ca is projected on for the shares, and not for the counts.", "The d shell of Ca is wide enough to take in part of the neighbours' states, so its weight in the filled states can be too high.", "The remaining notes are on the crystal's structure and ground state.", "The gap in r²SCAN is typically 20 to 30% too narrow, by our tests."], "values": {"filled_shells": {"Zn 3d": {"electrons_per_atom": 9.9, "centre_eV": -5.51, "lower_mark_eV": -5.7, "upper_mark_eV": -4.1}, "Mo 4d": {"electrons_per_atom": 3.8, "centre_eV": -3.28, "lower_mark_eV": -4.8, "upper_mark_eV": -2.1}, "N 2p": {"electrons_per_atom": 4.4, "centre_eV": -1.88, "lower_mark_eV": -4.3, "upper_mark_eV": -0.3}}, "shares_within_0.3_eV_of_the_valence_band_top_percent": {"N 2p": 86, "Ca 3d": 6, "Zn 3d": 3, "Mo 4d": 1, "the rest": 4}, "shares_within_0.3_eV_of_the_conduction_band_bottom_percent": {"Mo 4d": 30, "Ca 3d": 19, "N 2p": 15, "the rest": 36}, "shares_of_the_highest_filled_state_percent": {"N 2p": 90, "Ca 3d": 4, "Zn 3d": 3, "the rest": 3}, "shares_of_the_lowest_empty_state_percent": {"Mo 4d": 24, "Ca 3d": 20, "N 2p": 15, "the rest": 40}}, "structure": {"cell": {"a": 6.979, "b": 6.316, "c": 5.451}, "sites": [["Ca", "4b", 0.2477, 0.1837, 0], ["Zn", "2a", 0, 0.3357, 0.4855], ["Mo", "2a", 0, 0.661, 0.9794], ["N", "2a", 0, 0.3984, 0.1231], ["N", "2a", 0, 0.6223, 0.6465], ["N", "4b", 0.2296, 0.8106, 0.0518]], "relaxed_in": "r²SCAN", "starting_structure": "a calculated one from the Alexandria database"}, "ground_state": {"method": "r²SCAN", "program": "our DFT code", "energy_above_hull_meV_per_atom": 41, "magnetic_order": "none"}, "run_times": {"this_property": ["Our DFT code, r²SCAN single point with density of states, 2 runs (16 atoms, 80 k-points, 720-point k-mesh for the density of states): 37 to 55 s each on 16 vCPUs (AMD EPYC).", "Of these, the runs added for the analysis of the shells (methods run: r²SCAN) used 9.9 vCPU-minutes.", "Of these, the runs added for the analysis of the band edges (methods run: r²SCAN) used 15 vCPU-minutes.", "A calculation may also rest on runs that weren't added for it."]}}